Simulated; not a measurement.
{"fragment": "TiF4", "formula": "TiF4", "covered_by": "CH3*, 10 in the cell, or 7.1 a nm²", "face": "Al₃Ti(110)", "about": "Part of a network of reactions for the thermal atomic layer deposition of Al3Ti on itself. The slab was cut from the crystal at rev-vdW-DF2's lattice (a = 3.833, c = 8.610 Å), and is 8.1 Å thick, with its lowest 57% of atoms held and Al outermost. In rev-vdW-DF2 it had the lowest surface energy of 23 endings of 9 low-index faces that aren't polar, each in its smallest cell, at chemical potentials midway between those of the film's equilibria with its two neighbouring solids. In rev-vdW-DF2's tests of this slab with Cl, CO and an adatom, a finer k-mesh than the energies' moved an energy of adsorption by up to 0.03 eV (1.9%), a wider cell (where the site was the same) by 0.007 eV (0.5%), and more held layers by 0.07 eV (4.5%), where the percentages are of those energies' mean size.", "method": "Plane-wave PAW DFT in our DFT code. rev-vdW-DF2 made the structures and vibrations, from starts that learned potentials proposed, and r²SCAN+rVV10, optB88-vdW and RPBE are single points on those structures. optB88-vdW is close kin to rev-vdW-DF2, so their agreement shows little. RPBE has no dispersion, so it binds large fragments too weakly, to the slab and to each other. A star marks what is adsorbed. Energies are electronic, with no zero-point energy unless they say so. PET-MAD ran with D3 dispersion. The slab is Al66Ti18, with its lowest 48 atoms held, in a cell of 1.40 nm² by 27.5 Å, with a dipole correction. Its k-mesh is 2×2 shifted for structures and 3×3 shifted for energies, which are extrapolated from a Gaussian smearing of 0.2 eV. Each energy had a search for lower electronic states. rev-vdW-DF2's also tested for a magnet, and the other methods have spin only where it found one. In a bond or a structure the slab's atoms are marked (s) and the layer's (l), and z is from the slab's highest atom under the layer alone. Atoms count as bonded within 1.22 times the sum of their covalent radii plus 0.1 Å, and hollows of different stacking aren't told apart. Wavenumbers are with the slab held still, so by the reduced mass the stretch of a bond to one of its atoms is too low, by up to about half where that atom is much the lighter. The layer is held still too, so the stretch of a heavy atom's bond to one of its light atoms can be several times too low. The layer's copies are spectators, and whatever the equation names is added to them. Every structure has that same count, which stay whole on the slab but are arranged anew, and its energy is taken against the layer alone, as its own search arranged it, which needn't be the lowest way. What is added can squeeze the spectators into the rest of a small cell, which can cost more than on a wide face at this coverage. Only a metal atom that is added, bare or in a complex, may bond to spectators, and not if one of its ligands is their like. Any other bond to one counts as another species, and so as another step. Whether such a layer would form, or last at a process's temperature, isn't tested here.", "the_layer_alone_in_rev-vdW-DF2": {"copies_by_their_bonds": {"C to 1 Al": 10}}, "known_errors": ["Against 9 binding energies of H, O and small molecules on Ru, Rh and Ir, derived from measurements, the mean absolute error was 0.33 eV (29% of the mean size) in rev-vdW-DF2, 0.49 (43%) in r²SCAN+rVV10, 0.33 (29%) in optB88-vdW and 0.29 (25%) in RPBE. In rev-vdW-DF2, all of them were too strong. RPBE's error is mostly that of NH₃ and two alkanes, which it binds too weakly or not at all. In rev-vdW-DF2, 7 differences between them of over 0.2 eV (0.61 on average) were 25% off, and 100% had the right sign. So rev-vdW-DF2 missed our pass mark (0.2 eV and 25%, with differences under 50% off and 85% right in sign). Trends between faces are barely tested. No measured case had a halogen, a precursor or a large ligand, or was on Mo or a compound.", "In all 26 whole reactions that were checked against tabulated enthalpies (of metal halides, carbonyls and RuO₄), all four methods put the way from the gaseous precursor to the film too far uphill, by a mean 1.6 to 1.9 eV a molecule (47% to 57% of the mean size). Their spread doesn't show this error, and how it's shared among the steps is unknown.", "That check is of clean faces. Among spectators only two values were checked, water's binding among O on Ru and CO's barrier to burning among O on Rh (with 0.44 of a layer, against the measured 0.5), and the mean absolute error was 0.18 eV (20% of the mean size) in rev-vdW-DF2, 0.33 (37%) in r²SCAN+rVV10, 0.18 (21%) in optB88-vdW and 0.27 (30%) in RPBE. These are too few for a pass.", "A lower arrangement may exist. A fragment that is no step's reactant has seldom had such a start.", "Of 161 random states and tops on covered faces, a search twice as long from another seed found one lower by over 0.1 eV for 29 (18%), by 1.12 eV at most, and only a higher one for 25. It found one for 1 of the 2 that had none.", "In 14 random cases with no spin in the narrower cells, VASP's r²SCAN+rVV10 gave the saddles' heights over their two ends within 0.008 eV of this program's on average (1.0% of their mean size), and 0.04 eV at worst."], "search": "The learned potential PET-MAD relaxed 56 starts, and then 32 changes to the lowest. The starts brought the free molecule down onto the layer or into a hole in it, or took its poses from the clean face, so a lower form may lie behind a barrier. Some were set aside, as one of the slab's atoms left its site (6 starts). Another learned potential relaxed the lowest again. DFT relaxed 8 of the proposed structures. The given state is from one that was taken from the path of a step.", "reaction": "TiF4(g) → TiF4*", "its_energy_eV": {"covered": {"r²SCAN+rVV10": -1.79, "optB88-vdW": -1.47, "RPBE": 0.28, "signs": "differ, but only by RPBE's"}, "clean": {"rev-vdW-DF2": -2.34, "r²SCAN+rVV10": -2.68, "optB88-vdW": -2.48, "RPBE": -1.24}}, "rise_from_the_clean_face_eV": {"r²SCAN+rVV10": 0.89, "optB88-vdW": 1.0, "RPBE": 1.52, "signs": "agree"}, "entrance": {"about": "A rough estimate of what it costs to get through the layer. PET-MAD pressed the molecule through the layer onto the slab and lifted it off in several ways, and DFT relaxed only the highest point of the lowest one or two, with the height of its centre held and springs that keep its bonds from stretching far, which can raise it. A point whose layer then moved by over 0.8 Å is passed over, so the easiest way in may be lower. It lay 3.0 Å from the slab. That is no saddle, it includes any rearranging of the layer, and the factor has no entropy. The layer moved by up to 0.3 Å in that relaxation, so a point further in may lie higher.", "above_the_free_molecule_eV": {"rev-vdW-DF2": 0.47, "r²SCAN+rVV10": 0.15, "optB88-vdW": 0.42, "RPBE": 1.91, "range": "1.76 eV, 239% of their mean size (0.32 eV without RPBE)", "signs": "agree"}, "°C": [200, 300, 400], "log10_Boltzmann_factor": {"rev-vdW-DF2": [-5.0, -4.2, -3.5], "r²SCAN+rVV10": [-1.6, -1.3, -1.1], "optB88-vdW": [-4.5, -3.7, -3.2], "RPBE": [-20.4, -16.8, -14.3], "range": [18.8, 15.5, 13.2], "range_without_RPBE": [3.4, 2.9, 2.4]}}, "in_rev-vdW-DF2": {"bonded": "Ti to 3 Al and 1 Ti; F to 1 Al (×3)", "bonded_on_the_clean_face": "Ti to 4 Al and 1 Ti; F to 1 Al (×4)", "bonds_to_the_slab_Å": {"Ti1–Ti(s)": [2.71], "Ti1–Al(s)": [2.78, 2.83, 2.9], "F2–Al(s)": [1.82], "F4–Al(s)": [1.89], "F5–Al(s)": [1.88]}, "own_bonds_Å": {"Ti1–F2": 2.04, "Ti1–F3": 1.81, "Ti1–F4": 2.0, "Ti1–F5": 2.02}, "bader_charge_e": "not given, as its basins were doubtful", "work_function_eV": {"the_layer_alone": 4.34, "with_it": 4.49}, "to_the_nearest_spectators_Å": ["F4–H(l) 2.22", "F5–H(l) 2.40", "F2–H(l) 2.43"]}, "doubts": ["Some of these results are doubtful; see the notes after them."], "notes_on_the_results": {"doubts": ["TiF4*, with the layer, moves an atom of the slab by about 1.78 Å, so it doesn't simply lie on the face as that was cut.", "In rev-vdW-DF2 4 of 8 starts of TiF4* didn't stay as they were. The lowest of those moved an atom of the surface by 1.9 Å, 0.06 eV below the given state, which may be short-lived.", "The layer itself may not last. In rev-vdW-DF2 a structure of it in which one of the slab's atoms left its site lay 0.38 eV lower, and was set aside."]}, "run_times": ["a search for a fragment's layers with the learned potential PET-MAD (172 atoms): 10,396 s on 16 vCPUs (AMD EPYC).", "anneals by molecular dynamics, and relaxations with a learned potential, and not DFT (124 atoms): 43 s on one shared H100.", "relaxations with a learned potential, and not DFT, 2 runs (124 to 129 atoms): 2 s each on one shared H100.", "rev-vdW-DF2 relaxation of a slab in our DFT code, 13 runs (124 to 129 atoms): 77 to 940 s each on 16 vCPUs (AMD EPYC, Intel Xeon).", "rev-vdW-DF2 single point on a slab in our DFT code, with a search for lower electronic states, 8 runs (124 to 129 atoms): 42 to 611 s each on 16 vCPUs (AMD EPYC, Intel Xeon).", "a search for a fragment's poses with the learned potential PET-MAD (89 atoms): 712 s on 16 vCPUs (Intel Xeon).", "a search for a fragment's poses among spectators with the learned potential PET-MAD (129 atoms): 934 s on 16 vCPUs (AMD EPYC).", "r²SCAN+rVV10 single point on a slab in our DFT code, with a search for lower electronic states, 5 runs (124 to 129 atoms): 114 to 429 s each on 16 vCPUs (AMD EPYC, Intel Xeon).", "optB88-vdW single point on a slab in our DFT code, with a search for lower electronic states, 5 runs (124 to 129 atoms): 46 to 75 s each on 16 vCPUs (AMD EPYC, Intel Xeon).", "RPBE single point on a slab in our DFT code, with a search for lower electronic states, 5 runs (124 to 129 atoms): 42 to 65 s each on 16 vCPUs (AMD EPYC, Intel Xeon).", "rev-vdW-DF2 force constants of an adsorbate by finite differences in our DFT code (129 atoms): 335 s on 16 vCPUs (AMD EPYC).", "rev-vdW-DF2 relaxation with a molecule's height held in our DFT code, with the learned potential PET-MAD choosing the steps, 2 runs (129 atoms): 152 to 340 s each on 16 vCPUs (Intel Xeon)."]}